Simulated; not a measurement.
{"formula": "FeAl2O4", "space_group": "I4_1/amd", "property": "the elastic constants, and the bulk, shear and Young's moduli", "method": {"name": "small strains, starting from the crystal as relaxed in PBE+U (U = 3.5 eV on Fe)", "program": "our DFT code", "run_in": "PBE+U", "as_run": ["Our DFT code strained the relaxed crystal, in PBE+U."], "by_quantity": ["elastic constant C₁₁, elastic constant C₁₂, elastic constant C₁₃, elastic constant C₃₃, elastic constant C₄₄, elastic constant C₆₆: PBE+U; in the listed cell's axes, as a mean over any domains of the calculated I4_1/amd structure"], "in_general": "The cell is strained slightly along each independent direction, its atoms are relaxed, and the elastic constants are read from the stresses, in the ground state's own method and magnetic order. The moduli are Hill's means for a dense polycrystal at 0 K. They say how a perfect crystal gives at first, and nothing of when it yields or breaks. Our DFT code, VASP or ABINIT gives the forces and stresses, and our own scripts fit the constants to them. Outside our DFT code they also relax the atoms, and they correct VASP's stress for its cutoff."}, "notes": ["Our DFT code strained the relaxed crystal, in PBE+U."], "structure": {"origin_choice": 2, "cell": {"a": 5.78, "c": 8.365}, "sites": [["Fe", "4a", 0, 0.75, 0.125], ["Al", "8d", 0, 0, 0.5], ["O", "16h", 0, 0.0287, 0.2678]], "relaxed_in": "PBE+U (U = 3.5 eV on Fe)", "starting_structure": "a calculated one from the Materials Project"}, "values": {"bulk_modulus_in_GPa": 184, "shear_modulus_in_GPa": 81, "Young's_modulus_in_GPa": 212}, "notes_on_the_results": {"notes": ["Elastic constants in GPa (atoms relaxed under strains of about 1%, x along a and y in the plane of a and b): C₁₁ = 315, C₁₂ = 85.0, C₁₃ = 147, C₃₃ = 271, C₄₄ = 114, C₆₆ = 40.1.", "A polycrystal, by Hill's mean: bulk modulus 184 GPa, shear modulus 80.9 GPa, Young's modulus 212 GPa, Poisson's ratio 0.31."]}, "run_times": {"this_calculation": ["Our DFT code, PBE+U relaxation in a fixed cell for the elastic constants, 4 runs (14 atoms, 5×5×5 k-mesh, spin-polarised): from 12 s (4 steps) to 79 s (5 steps) on 16 vCPUs, summing to 2.4 min.", "Our DFT code, PBE+U relaxation in a fixed cell for the elastic constants (14 atoms, 5×5×5 k-mesh, spin-polarised, 1 step): 17 s on 4 vCPUs (Intel Xeon).", "Together these used 39 vCPU-minutes."]}}